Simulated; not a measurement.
{"formula": "Cs2NaFeCl6", "space_group": "Fm-3m", "property": "the optical frequencies, with the atoms that move in each", "method": {"name": "lattice dynamics at Γ, starting from the crystal as relaxed in r²SCAN+D3", "program": "our DFT code", "run_in": "r²SCAN+D3", "as_run": ["Our DFT code calculated the vibrations at Γ from displacements in r²SCAN+D3, for the relaxed crystal, in its magnetic order and averaged over that order's domains."], "in_general": "The harmonic frequencies at the zone centre of the primitive cell are calculated in the ground state's own method and magnetic order, for a metal or an insulator. They leave out the longitudinal shift, anharmonicity and the rest of the zone, so they can't show that a crystal is stable. Against 15 or more crystals' measurements, r²SCAN's and HSE06's highest frequency was typically 2 or 3% off, more if soft. Our DFT code gives the force constants, or VASP the forces on displaced atoms, from which our own scripts take them. The scripts impose the crystal's symmetry and the acoustic sum rule, and find the modes."}, "notes": ["Our DFT code calculated the vibrations at Γ from displacements in r²SCAN+D3, for the relaxed crystal, in its magnetic order and averaged over that order's domains."], "structure": {"cell": {"a": 10.284}, "sites": [["Cs", "8c", 0.25, 0.25, 0.25], ["Na", "4a", 0, 0, 0], ["Fe", "4b", 0.5, 0.5, 0.5], ["Cl", "24e", 0.267, 0, 0]], "relaxed_in": "r²SCAN+D3", "starting_structure": "a measured one from the Crystallography Open Database"}, "values": {"lowest_optical_vibration_at_Γ_in_cm⁻¹": 55, "highest_vibration_at_Γ_without_the_longitudinal_shift_in_cm⁻¹": 293}, "notes_on_the_results": {"notes": ["Optical vibrations at Γ in cm⁻¹, each with the element that has the largest share of its kinetic energy: 55 (×3, 99% Cs), 61 (×3, 100% Cl), 73 (×3, 51% Cs), 113 (×3, 100% Cl), 136 (×3, 45% Na), 163 (×3, 99% Cl), 179 (×2, 100% Cl), 197 (×3, 44% Na), 252 (×3, 66% Cl), 293 (100% Cl). In a polar crystal these are the transverse frequencies.", "Each element's frequency in cm⁻¹, if one of its atoms moved in every primitive cell, all in step, with the other atoms held, as a root mean square over sites and directions: Cs 56, Na 161, Fe 192 and Cl 160. The root mean square of all the frequencies at Γ, with the three acoustic ones as zero, is 149 cm⁻¹."]}, "run_times": {"this_calculation": ["Our DFT code, r²SCAN+D3 finite-difference Γ-point phonons with their ground state (20 atoms, 36 k-points, spin-polarised): 11 min on 16 vCPUs (Intel Xeon)."]}}